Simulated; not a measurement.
{"formula": "Ba2GeSe2S2", "space_group": "P2_1/m", "property": "spin–orbit splittings at the band edges", "method": {"name": "r²SCAN with spin–orbit coupling", "program": "dft", "known_error": "In our tests on 11 semiconductors with no atom heavier than tellurium, r²SCAN's split-off energies were typically 5% under the measured ones (in Carrier and Wei, arXiv:cond-mat/0403409), while its gaps are usually too narrow, and its spin splittings have had only one test against measurement (Sakano et al., arXiv:1205.3005)."}, "notes": ["The bands, and so the gap, were made self-consistent with spin–orbit coupling, with no atom moved.", "The crystal has an inversion, which with time reversal keeps every level twofold, so no band's spins are split.", "The remaining notes are on the crystal's structure and ground state.", "The gap in r²SCAN+rVV10 is typically 20 to 30% too narrow, by our tests."], "structure": {"cell": {"a": 6.955, "b": 6.854, "c": 8.992, "beta": 108.91}, "sites": [["Ba", "2e", 0.211, 0.25, 0.0464], ["Ba", "2e", 0.2632, 0.25, 0.5682], ["Ge", "2e", 0.7918, 0.25, 0.208], ["Se", "2e", 0.592, 0.25, 0.3745], ["Se", "2e", 0.6297, 0.25, 0.9336], ["S", "4f", 0.0013, 0.0031, 0.734]], "relaxed_in": "r²SCAN+rVV10", "starting_structure": "a calculated one from the Open Quantum Materials Database"}, "values": {"r²SCAN_gap_without_the_coupling_eV": 2.3, "r²SCAN_gap_with_the_coupling_eV": 2.26, "valence_top_at": "Γ", "conduction_bottom_at": "Γ", "valence_spin_splitting_meV": 0, "valence_spin_splitting_coefficient_α_eV_Å": 0, "conduction_spin_splitting_meV": 0, "conduction_spin_splitting_coefficient_α_eV_Å": 0}, "ground_state": {"method": "r²SCAN+rVV10", "program": "dft", "energy_above_hull_meV_per_atom": 0, "magnetic_order": "none"}, "notes_on_the_results": {"notes": ["Without the coupling, neither edge is a threefold level that lies clear of the other bands, so no split-off energy is given."]}, "run_times": {"this_property": ["r²SCAN single point, 2 runs (14 atoms): 18 s (24 k-points) and 34 s (96 k-points) on 4 vCPUs (AMD EPYC).", "r²SCAN single point with band energies (14 atoms, 24 k-points, bands at 75 k-points): 13 s on 16 vCPUs (AMD EPYC).", "r²SCAN single point with band energies (14 atoms, 24 k-points, bands at 5 k-points): 20 s on 4 vCPUs (AMD EPYC).", "r²SCAN+SOC single point with band energies (14 atoms, 24 k-points, with a search for the band edges over many further k-points): 24 s on 16 vCPUs (AMD EPYC).", "Together these used 15 vCPU-minutes."]}}